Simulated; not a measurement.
{"formula": "RbNaPbF6", "space_group": "P312", "property": "Bader charges", "method": {"name": "r²SCAN, with Bader's analysis of the density", "program": "our DFT code", "known_error": "In our tests on over 100 crystals, our DFT code's and VASP's mean charges of an element differed by 0.01 e in the median, and by about 0.3 e at most, in perchlorates, where our DFT code's match a calculation with all the electrons."}, "notes": ["A Bader charge is not an oxidation state: in a salt it's usually smaller, and in an alloy it also counts how the atoms share the space.", "Our own script averages the atoms' charges, and gives any maximum of the density on a bond between two like atoms of a non-metal or metalloid to those atoms.", "The values leave out spin–orbit coupling.", "The remaining notes are on the crystal's structure and ground state.", "The gap of a halide in r²SCAN is typically 25 to 35% too narrow, by our tests."], "structure": {"cell": {"a": 5.888, "c": 5.86}, "sites": [["Rb", "1a", 0, 0, 0], ["Na", "1d", "1/3", "2/3", 0.5], ["Pb", "1f", "2/3", "1/3", 0.5], ["F", "6l", 0.3877, 0.0281, 0.6979]], "relaxed_in": "r²SCAN", "starting_structure": "a calculated one from the Alexandria database"}, "values": {"mean_charges_e": {"Rb": 0.94, "Na": 0.91, "Pb": 2.49, "F": -0.72}, "mean_basin_volumes_Å3": {"Rb": 27.8, "Na": 8.3, "Pb": 13.2, "F": 18.4}}, "ground_state": {"method": "r²SCAN", "program": "our DFT code", "energy_above_hull_meV_per_atom": 20, "magnetic_order": "none"}, "notes_on_the_results": {"notes": ["The basins leave out 9% of the cell, where the density is under 0.001 electrons per bohr³."]}, "run_times": {"this_property": ["Our DFT code, r²SCAN single point with Bader charges (9 atoms, 7×7×7 k-mesh): 12 s on 4 vCPUs (Intel Xeon)."]}}